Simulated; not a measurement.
{"formula": "C7H18N2O6", "space_group": "P2_1", "property": "Bader charges", "method": {"name": "r²SCAN+rVV10, with Bader's analysis of the density", "program": "our DFT code", "known_error": "In our tests on over 100 crystals, our DFT code's and VASP's mean charges of an element differed by 0.01 e in the median, and by about 0.3 e at most, in perchlorates, where our DFT code's match a calculation with all the electrons."}, "notes": ["Sites are numbered by element in the order of the structure's list, and are given only where an element's atoms differ by 0.05 e or more.", "A Bader charge is not an oxidation state: in a salt it's usually smaller, and in an alloy it also counts how the atoms share the space.", "Our own script averages the atoms' charges, and gives any maximum of the density on a bond between two like atoms of a non-metal or metalloid to those atoms.", "The remaining notes are on the crystal's structure and ground state.", "In a crystal of molecules, the gap in r²SCAN+rVV10 was typically 35 to 45% narrower than by G₀W₀ in our tests."], "values": {"mean_charges_e": {"C": 0.69, "H": 0.28, "O": -1.27, "N": -1.13}, "charges_of_unlike_sites_e": {"C1": 0.26, "C2": 0.3, "C3": 0.27, "C4": 0.29, "C5": 0.25, "C6": 1.74, "C7": 1.73, "H1": 0.52, "H2": 0.08, "H3": 0.1, "H4": 0.1, "H5": 0.54, "H6": 0.09, "H7": 0.11, "H8": 0.1, "H9": 0.62, "H10": 0.62, "H11": 0.07, "H12": 0.08, "H13": 0.09, "H14": 0.08, "H15": 0.1, "H16": 0.52, "H17": 0.6, "H18": 0.63, "N1": -1.16, "N2": -1.1}, "mean_basin_volumes_Å3": {"C": 7.4, "H": 4.5, "O": 18.2, "N": 9.5}}, "structure": {"cell": {"a": 8.117, "b": 7.088, "c": 9.641, "beta": 103.27}, "sites": [["C", "2a", 0.1142, 0, 0.1558], ["C", "2a", 0.1323, 0.8254, 0.2482], ["C", "2a", 0.2042, 0.1974, 0.3676], ["C", "2a", 0.2208, 0.0245, 0.4613], ["C", "2a", 0.239, 0.3144, 0.1356], ["C", "2a", 0.3133, 0.5615, 0.6237], ["C", "2a", 0.3577, 0.4086, 0.7429], ["H", "2a", -0.0187, 0.9161, 0.3851], ["H", "2a", -0.0126, 0.0613, 0.1394], ["H", "2a", 0.0391, 0.7197, 0.2004], ["H", "2a", 0.0781, 0.2604, 0.347], ["H", "2a", 0.1275, 0.7496, 0.4564], ["H", "2a", 0.1186, 0.3876, 0.1239], ["H", "2a", 0.1409, 0.9678, 0.0524], ["H", "2a", 0.1873, 0.0588, 0.5614], ["H", "2a", 0.2096, 0.0471, 0.8021], ["H", "2a", 0.2278, 0.8412, 0.8629], ["H", "2a", 0.2592, 0.766, 0.2622], ["H", "2a", 0.2583, 0.2697, 0.0323], ["H", "2a", 0.2984, 0.3016, 0.4155], ["H", "2a", 0.3431, 0.4048, 0.1879], ["H", "2a", 0.3495, 0.9693, 0.4845], ["H", "2a", 0.3591, 0.0864, 0.2438], ["H", "2a", 0.422, 0.5923, 0.9488], ["H", "2a", 0.4144, 0.7547, 0.057], ["O", "2a", 0.1456, 0.9345, 0.814], ["O", "2a", 0.1595, 0.5674, 0.5567], ["O", "2a", 0.2485, 0.2889, 0.7512], ["O", "2a", 0.3439, 0.672, 0.9845], ["O", "2a", 0.4294, 0.6631, 0.6025], ["O", "2a", 0.5042, 0.4225, 0.8243], ["N", "2a", 0.1057, 0.8724, 0.391], ["N", "2a", 0.238, 0.1458, 0.2265]], "relaxed_in": "r²SCAN+rVV10", "starting_structure": "a measured one from the Crystallography Open Database"}, "ground_state": {"method": "r²SCAN+rVV10", "program": "our DFT code", "energy_above_hull_meV_per_atom": 115, "magnetic_order": "none"}, "notes_on_the_results": {"notes": ["The basins leave out 3% of the cell, where the density is under 0.001 electrons per bohr³."]}, "run_times": {"this_property": ["Our DFT code, r²SCAN+rVV10 single point with Bader charges (66 atoms, 80 k-points): 46 s on 16 vCPUs (AMD EPYC)."]}}